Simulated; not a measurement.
{"step": "Si–H + HF → Si–F + H₂", "site": "a dangling bond on Si, backed by two Si and one O", "place": "0.6 Å into the Si from interface 1, the upper (001) face of Si under SiO₂", "stack": "HfO₂/SiO₂ on Si(001)", "series": ["a molecule that takes the H off one passivated site (at H102, a dangling bond on Si, backed by two Si and one O) in a stack of HfO₂/SiO₂ on Si(001), by the molecule", "the step X–H + HF → X–F + H₂ (X is the site's own atom), at the dangling bonds in a stack of HfO₂/SiO₂ on Si(001)", "X–H + HF → X–F + H₂ (X is the site's own atom), at the dangling bond that H102 leaves in a stack of HfO₂/SiO₂ on Si(001), and in stacks of the same bonding, by the channel's share of Ge"], "model": "The clean cell has 289 atoms and is 10.9 × 10.9 Å in the plane. It repeats 16 Å of Si, 6 Å of amorphous SiO₂, 10 Å of amorphous HfO₂ and 6 Å of amorphous SiO₂, with no vacuum. The cell is a periodic stack of 16 Å of Si(001), at its own r²SCAN lattice in the plane, and 10 Å of amorphous HfO₂, of about 9.5 g/cm³, with 6 Å of amorphous SiO₂ between them on each side. The channel's two faces have 24 Si–O and 4 Si–H bonds, and 2 Si–Si between their own atoms. The film has just enough oxygen to close every shell. The learned potentials NEP89 and PET-MAD melted the film and cooled it over about 160 ps, with restraints that kept the faces' chosen bonds, the layers and a small dipole, and kept it from crystallising. It was chosen from several such quenches for a clean gap and a weak field in the channel, in r²SCAN. r²SCAN made and undid 24 defects in it, to let it settle, and relaxed its atoms and its period. A real interface has many local structures, and this is only one model.", "method": "Plane-wave PAW DFT in our DFT code, with waves that fade out about a cutoff of 510 eV and end at 561, the one k-point (¼, ¼, ¼) and 0.01 eV of Gaussian smearing. A model of springs sketched routes for this step, with its possible partners and the sides from which they meet. A learned potential followed those, and proposed 2 routes. The meta-GGA r²SCAN took a single point at each one's top, and relaxed the ends of the lowest 1, with all atoms free in a fixed lattice. It ran a climbing-image nudged elastic band of five inner images on 1 of them. The screened hybrid HSE06 then relaxed that route's ends and band again. The values in the double range-separated hybrid HISS are single points on HSE06's structures. The values in r²SCAN+rVV10 and the GGA RPBE are single points on r²SCAN's structures. The periodic images of each stage's fitted dipole are removed by this study's own model of layered dielectrics. Every functional's start, top and end were solved with a search for lower electronic states. This is one step at one site of one model, and another mechanism can be lower. The energies have no vibrations, tunnelling or temperature.", "known_errors": "Against 10 measured activation energies of H₂'s reaction with dangling bonds and of the H's loss, with zero-point terms, HSE06 was 0.35 eV off on average (16% of their size). That missed our marks, but beat predicting no change between like cases. The others' mean misses were: HISS 0.36 eV (17%), r²SCAN 0.39 eV (18%). At the Si and Ge of a channel, its barriers counted from H₂ in the gas were on average 0.33 eV too low (21%), and its energies to free an H atom 0.48 eV too high (18%). Some of the measured barriers count from H₂ dissolved in the oxide, which could move that first error by 0.1 eV (6%) either way. Those are all in Si, SiGe, SiC or SiO₂, and no other material's, passivant's or step's energy was checked. In 162 cases drawn at random, a wider search from another seed found a top over 0.1 eV lower in r²SCAN for 11, by up to 1.05 eV (65% of its barrier). In 124 cases, VASP's r²SCAN barrier on the same structures differed by 0.01 eV on average (0.9%). A site alone was relaxed once from the clean stack's structure, with no search for lower forms. ", "conventions": "The reaction energy is the end's less the start's. Each is this route's own local minimum, with the reactants or the products side by side, and their lowest form can lie well under it. Atoms keep their numbers in the clean stack, but for added ones and the site's own H, which follow those, and z runs across the layers. Each near atom is given in one periodic image, so a bond may cross the cell's edge. An IAO charge is an atom's charge in our DFT code's intrinsic atomic orbitals.", "bonds_in_HSE06": {"broken": ["Si91–H290", "F291–H292"], "formed": ["Si91–F291", "Hf140–H290", "H290–H292"]}, "barrier_eV": {"HSE06": 0.79, "HISS": 0.85, "r²SCAN": 0.76, "r²SCAN+rVV10": 0.77, "RPBE": 0.57}, "reverse_barrier_eV": {"HSE06": 2.67, "HISS": 2.79, "r²SCAN": 2.7, "r²SCAN+rVV10": 2.7, "RPBE": 2.61}, "reaction_energy_eV": {"HSE06": -1.88, "HISS": -1.94, "r²SCAN": -1.95, "r²SCAN+rVV10": -1.93, "RPBE": -2.04}, "eV over the neutral passivated site alone and HF in the gas": {"start": {"HSE06": 0.64, "HISS": 0.63, "r²SCAN": 0.44, "r²SCAN+rVV10": 0.28, "RPBE": 1.07}, "top": {"HSE06": 1.43, "HISS": 1.48, "r²SCAN": 1.19, "r²SCAN+rVV10": 1.04, "RPBE": 1.64}, "end": {"HSE06": -1.24, "HISS": -1.31, "r²SCAN": -1.51, "r²SCAN+rVV10": -1.66, "RPBE": -0.97}}, "eV over the neutral passivated site alone and H₂ in the gas": {"start": {"HSE06": 1.67, "HISS": 1.69, "r²SCAN": 1.69, "r²SCAN+rVV10": 1.58, "RPBE": 2.04}, "top": {"HSE06": 2.46, "HISS": 2.55, "r²SCAN": 2.44, "r²SCAN+rVV10": 2.34, "RPBE": 2.61}, "end": {"HSE06": -0.21, "HISS": -0.24, "r²SCAN": -0.26, "r²SCAN+rVV10": -0.35, "RPBE": 0.0}}, "reaction_energy_between_the_separated_parts_eV": {"HSE06": -1.03, "HISS": -1.07, "r²SCAN": -1.25, "r²SCAN+rVV10": -1.3, "RPBE": -0.97}, "agreement_of_the_functionals": {"spread_of_the_barrier": "0.28 eV, or 35% of HSE06's barrier", "all_give_the_reaction_energy_one_sign": true}, "paths": {"HSE06": {"distance_along_it_angstrom": [0.0, 1.9, 3.86, 6.03, 8.24, 10.23, 12.67], "uncorrected_energy_eV": [0.0, 0.79, -0.26, -1.26, -1.53, -1.67, -1.88], "lengths_angstrom": {"Si91–H290": [1.51, 1.68, 2.45, 3.61, 4.41, 5.65, 7.31], "Si91–F291": [2.9, 2.12, 1.63, 1.6, 1.6, 1.6, 1.6], "Hf140–H290": [8.07, 8.02, 7.66, 6.32, 5.06, 3.76, 2.36], "H290–H292": [1.34, 0.85, 0.74, 0.74, 0.74, 0.75, 0.76], "F291–H292": [0.95, 1.37, 1.93, 2.08, 2.91, 4.27, 5.53]}}, "r²SCAN": {"distance_along_it_angstrom": [0.0, 1.9, 3.71, 6.03, 8.14, 10.3, 12.55], "uncorrected_energy_eV": [0.0, 0.76, -0.29, -1.36, -1.62, -1.72, -1.94], "lengths_angstrom": {"Si91–H290": [1.51, 1.69, 2.43, 3.67, 4.11, 5.67, 7.28], "Si91–F291": [2.9, 2.13, 1.64, 1.6, 1.61, 1.61, 1.61], "Hf140–H290": [8.05, 8.0, 7.64, 6.2, 5.32, 3.73, 2.35], "H290–H292": [1.32, 0.85, 0.73, 0.74, 0.74, 0.74, 0.76], "F291–H292": [0.96, 1.38, 1.93, 2.11, 3.08, 4.33, 5.54]}}}, "hydrogen's_vibrations_in_r²SCAN": {"moving_atoms_with_all_others_held": ["H290", "H292"], "harmonic_modes_per_cm": {"start": [619, 744, 810, 1123, 1990, 3052], "top": ["311i", 487, 891, 1113, 1618, 2910], "end": [190, 222, 346, 532, 895, 4206]}, "zero_point_energy_to_add_eV": {"barrier": {"H": -0.082, "D": -0.058}, "reverse_barrier": {"H": 0.039, "D": 0.028}, "reaction_energy": {"H": -0.121, "D": -0.085}}}, "rates": {"about": "Estimates as (kT/h) exp(−barrier/kT), with any zero-point term above, and with no entropy or tunnelling. They are for atoms that already lie as at that end, so the supply of a reactant isn't in them. A barrier under 0.15 eV has none, nor has a path with no top between its ends, or an end that is held or that lies over a dip. The isotope ratio is from the harmonic partition functions of the modes above. An error of 0.1 eV is a factor of 18 at 125 °C, and of 6 at 400 °C.", "forward at 125 °C": {"log10_per_second": {"HSE06": 4.0, "HISS": 3.2, "r²SCAN": 4.3, "r²SCAN+rVV10": 4.2, "RPBE": 6.7}, "spread_in_decades": 3.5, "rate_over_that_with_D_for_every_moving_H": 2.1}, "forward at 400 °C": {"log10_per_second": {"HSE06": 7.8, "HISS": 7.4, "r²SCAN": 8.1, "r²SCAN+rVV10": 8.0, "RPBE": 9.5}, "spread_in_decades": 2.1, "rate_over_that_with_D_for_every_moving_H": 1.7}, "reverse at 125 °C": {"log10_per_second": {"HSE06": -21.4, "HISS": -22.9, "r²SCAN": -21.8, "r²SCAN+rVV10": -21.8, "RPBE": -20.6}, "spread_in_decades": 2.3, "rate_over_that_with_D_for_every_moving_H": 1.3}, "reverse at 400 °C": {"log10_per_second": {"HSE06": -7.1, "HISS": -8.0, "r²SCAN": -7.4, "r²SCAN+rVV10": -7.4, "RPBE": -6.7}, "spread_in_decades": 1.3, "rate_over_that_with_D_for_every_moving_H": 1.6}}, "electrons_in_HSE06": {"gap of Si, eV": 1.13, "start": {"iao_charges": {"H290": -0.14, "F291": -0.47, "H292": 0.44, "Si91": 0.7}}, "top": {"iao_charges": {"H290": -0.03, "F291": -0.63, "H292": 0.24, "Si91": 0.88}}, "end": {"iao_charges": {"H290": 0.05, "F291": -0.54, "H292": 0.04, "Si91": 1.12}}}, "ends_in_HSE06": {"start": [{"atom": "H290", "bonds_angstrom": {"Si91": 1.506}}, {"atom": "F291", "bonds_angstrom": {"H292": 0.953}}, {"atom": "H292", "bonds_angstrom": {"F291": 0.953}}, {"atom": "Si91", "bonds_angstrom": {"H290": 1.506, "O97": 1.64, "Si81": 2.295, "Si88": 2.334}, "bond_angles_degrees": [102.0, 104.9, 109.2, 111.9, 112.8, 115.3]}], "end": [{"atom": "H290", "bonds_angstrom": {"H292": 0.758, "Hf140": 2.361}, "bond_angles_degrees": [83.3]}, {"atom": "F291", "bonds_angstrom": {"Si91": 1.602}}, {"atom": "H292", "bonds_angstrom": {"H290": 0.758}}, {"atom": "Si91", "bonds_angstrom": {"F291": 1.602, "O97": 1.648, "Si81": 2.303, "Si88": 2.317}, "bond_angles_degrees": [104.6, 107.0, 107.9, 108.5, 112.6, 116.4]}]}, "near_atoms_in_HSE06_angstrom": {"start": {"H292": [-0.35, 0.93, -0.12], "H290": [-0.28, -0.4, 0.0], "F291": [-0.49, 1.84, -0.4], "Si91": [-1.12, -0.89, -1.15], "O129": [-1.88, 0.06, 1.88], "O272": [-0.03, -1.9, 1.99], "O97": [-2.19, -1.93, -0.49], "Si81": [0.45, -1.94, -2.46], "O101": [1.93, -2.56, 0.29], "O205": [-0.74, 2.4, 2.18], "O103": [1.54, 2.91, 0.7], "Si217": [-1.49, -1.38, 2.54], "Si88": [-2.28, 0.85, -2.19], "Si175": [-2.17, 1.65, 2.11], "Si119": [1.48, -2.51, 1.85], "Si92": [2.22, 2.91, -0.83], "Si275": [0.23, 3.51, 1.49], "O107": [-3.07, 2.19, 0.86], "Si75": [-0.88, 2.24, -3.51], "Si96": [-3.73, 1.9, -0.63], "Si83": [0.58, 3.67, -2.32], "O100": [-0.74, 4.41, 0.53], "Si94": [-3.33, -3.04, -0.94], "Si160": [4.21, -1.25, 2.03], "O169": [4.84, -0.34, 3.21], "H104": [4.34, 4.94, 0.51], "O173": [3.05, 2.37, 5.81], "Si282": [5.27, -0.69, 4.73], "O139": [5.26, 0.79, 5.42], "Hf140": [4.89, 2.93, 5.22], "O201": [-5.32, 4.22, 3.9]}, "top, those over 0.1 Å from the start": {"H292": [0.0, 0.0, 0.0], "H290": [-0.4, -0.66, 0.36], "F291": [0.36, 0.84, -1.02], "Si91": [-1.05, -0.72, -1.19], "O97": [-2.13, -1.81, -0.53], "O205": [-0.73, 2.33, 2.1], "O103": [1.47, 2.84, 0.64], "Si94": [-3.27, -2.94, -0.94]}, "end, those over 0.1 Å from the start": {"H292": [3.9, 1.87, 3.24], "H290": [3.98, 2.59, 3.01], "F291": [-0.15, 0.0, -0.01], "Si91": [-1.05, -0.73, -1.12], "O129": [-1.97, 0.03, 1.93], "O97": [-2.12, -1.8, -0.46], "O103": [1.41, 2.78, 0.61], "Si94": [-3.25, -2.93, -0.91]}}, "run_times": ["r²SCAN relaxation in our DFT code (289 atoms): 156 s on 16 vCPUs (AMD EPYC).", "r²SCAN single point with a search for lower states in our DFT code, 2 runs (289 atoms): 184 to 236 s each on 32 vCPUs (AMD EPYC).", "sketches of the reaction's routes from a model of springs: 4 s on 2 vCPUs (AMD EPYC).", "searches for saddles and their ends with a learned potential, and not DFT (291 atoms): 159 s on one shared H100.", "r²SCAN single point in our DFT code, 2 runs (291 atoms): 197 to 217 s each on 16 vCPUs (AMD EPYC 9755, Intel Xeon Platinum 8375C).", "r²SCAN relaxation of a reaction's end in our DFT code, 3 runs (289 to 291 atoms): 175 to 404 s each on 16 vCPUs (AMD EPYC, Intel Xeon, Intel Xeon 6975P-C).", "r²SCAN elastic band in our DFT code (291 atoms): 3,259 s on 32 vCPUs (Intel Xeon).", "r²SCAN single point with a search for lower states in our DFT code, 3 runs (291 atoms): 20 to 23 s each on one H100.", "HSE06 relaxation in our DFT code (289 atoms): 481 s on 32 vCPUs (AMD EPYC).", "HSE06 single point with a search for lower states in our DFT code, 4 runs (289 to 291 atoms): 74 to 78 s each on one H100.", "HSE06 relaxation of a reaction's end in our DFT code, 2 runs (291 atoms): 26 to 27 s each on one H100.", "HSE06 elastic band in our DFT code (291 atoms): 278 s on one H100.", "HSE06 relaxation of a reaction's end in our DFT code (289 atoms): 24 s on one H200.", "HSE06 single point with a search for lower states in our DFT code (289 atoms): 70 s on one H200.", "HISS single point with a search for lower states in our DFT code, 3 runs (291 atoms): 95 to 110 s each on one H100.", "HISS single point with a search for lower states in our DFT code, 2 runs (289 atoms): 94 to 100 s each on one H200.", "RPBE single point with a search for lower states in our DFT code, 3 runs (291 atoms): 13 to 15 s each on one H100.", "RPBE single point with a search for lower states in our DFT code, 2 runs (289 atoms): 110 to 114 s each on 32 vCPUs (AMD EPYC).", "r²SCAN+rVV10 single point with a search for lower states in our DFT code, 3 runs (291 atoms): 16 to 18 s each on one H100.", "r²SCAN+rVV10 single point with a search for lower states in our DFT code, 2 runs (289 atoms): 104 to 128 s each on 32 vCPUs (AMD EPYC).", "r²SCAN displacements of hydrogen in our DFT code, 3 runs (291 atoms): 663 to 1,041 s each on 16 vCPUs (AMD EPYC, Intel Xeon)."]}